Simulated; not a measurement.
{"formula": "Nb2GaC", "space_group": "R3m", "property": "plasma frequency and Fermi velocity", "method": {"name": "r²SCAN", "program": "The DFT code and BoltzTraP2 26.3.1", "known_error": "In our tests on 28 metals, its plasma frequencies missed the measured ones by 13% in the median and were mostly too high, most of all in the magnets Fe and FeSn, at 1.7 and 2.6 times the measured."}, "notes": ["BoltzTraP2 interpolated the bands from 438 irreducible k-points. The sums over the Fermi surface are at 300 K, without spin–orbit coupling. The plasma frequency is Drude's, unscreened. All electrons are taken to have one mean free path λ, which isn't calculated. Correlations that make electrons heavier are left out."], "structure": {"cell": {"a": 3.115, "c": 20.582}, "sites": [["Nb", "3a", 0, 0, 0], ["Nb", "3a", 0, 0, 0.2129], ["Ga", "3a", 0, 0, 0.4389], ["C", "3a", 0, 0, 0.6066]], "relaxed_in": "r²SCAN", "starting_structure": "a calculated one from the Alexandria database"}, "values": {"plasma_frequency_eV": 4.71, "rms_fermi_velocity_1e5_m_per_s": 5.35, "resistivity_times_mean_free_path_1e-16_ohm_m2": 13.2, "lowest_plasma_frequency_eV": 2.43, "highest_plasma_frequency_eV": 5.51, "resistivity_times_mean_free_path_along_best_axis_1e-16_ohm_m2": 9.91, "resistivity_times_mean_free_path_along_worst_axis_1e-16_ohm_m2": 39.9}, "ground_state": {"method": "r²SCAN", "program": "dft", "energy_above_hull_meV_per_atom": 0, "magnetic_order": "none"}, "notes_on_the_results": {"notes": ["The plasma frequency is 5.51 eV in the ab plane and 2.43 along c, with a root mean square of 4.71. On their own k-mesh, these sums have 0.43 states per eV and atom at the Fermi level.", "The resistivity times λ is 9.91 × 10⁻¹⁶ Ω m² in the ab plane and 39.9 along c, with a harmonic mean of 13.2."]}, "run_times": {"this_property": ["r²SCAN single point with band energies, 3 runs (4 atoms, 800 k-points): from 10 s (bands at 144 k-points) to 19 s (bands at 438 k-points) on 4 vCPUs (AMD EPYC), summing to 43 s.", "BoltzTraP2, band interpolation and Boltzmann transport, 2 runs (4 atoms, 3 bands): 7 s (144 irreducible k-points) and 8 s (438 irreducible k-points) on 4 vCPUs (AMD EPYC).", "Together these used 3.9 vCPU-minutes."]}}